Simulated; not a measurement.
{"formula": "LaAsTe", "space_group": "P4/nmm", "property": "plasma frequency and Fermi velocity", "method": {"name": "r²SCAN+rVV10", "program": "The DFT code and BoltzTraP2 26.3.1", "known_error": "In our tests on 28 metals, its plasma frequencies missed the measured ones by 13% in the median and were mostly too high, most of all in the magnets Fe and FeSn, at 1.7 and 2.6 times the measured."}, "notes": ["BoltzTraP2 interpolated the bands from 5060 irreducible k-points. The sums over the Fermi surface are at 300 K, without spin–orbit coupling. The plasma frequency is Drude's, unscreened. All electrons are taken to have one mean free path λ, which isn't calculated. Correlations that make electrons heavier are left out."], "structure": {"origin_choice": 2, "cell": {"a": 4.244, "c": 9.403}, "sites": [["La", "2c", 0.25, 0.25, 0.2572], ["As", "2a", 0.75, 0.25, 0], ["Te", "2c", 0.25, 0.25, 0.6255]], "relaxed_in": "r²SCAN+rVV10", "starting_structure": "a calculated one from the Alexandria database"}, "values": {"plasma_frequency_eV": 4.68, "rms_fermi_velocity_1e5_m_per_s": 9.04, "resistivity_times_mean_free_path_1e-16_ohm_m2": 22.4, "lowest_plasma_frequency_eV": 2.2, "highest_plasma_frequency_eV": 5.51, "resistivity_times_mean_free_path_along_best_axis_1e-16_ohm_m2": 17.3, "resistivity_times_mean_free_path_along_worst_axis_1e-16_ohm_m2": 53.9}, "ground_state": {"method": "r²SCAN+rVV10", "program": "dft", "energy_above_hull_meV_per_atom": 89, "magnetic_order": "none"}, "notes_on_the_results": {"notes": ["The plasma frequency is 5.51 eV in the ab plane and 2.20 along c, with a root mean square of 4.68. On their own k-mesh, these sums have 0.29 states per eV and atom at the Fermi level.", "The resistivity times λ is 17.3 × 10⁻¹⁶ Ω m² in the ab plane and 53.9 along c, with a harmonic mean of 22.4.", "The remaining notes are on the crystal's structure and ground state.", "The crystal lies 89 meV per atom above another structure of this formula, a measured one (COD 4321149) in space group Pnma."]}, "run_times": {"this_property": ["r²SCAN+rVV10 single point with band energies (6 atoms, 294 k-points, bands at 56 k-points): 11 s on 4 vCPUs (Intel Xeon).", "r²SCAN+rVV10 single point with band energies, 11 runs (6 atoms, 294 k-points): from 4 s (bands at 126 k-points) to 40 s (bands at 1,928 k-points) on 16 vCPUs, summing to 2.9 min.", "BoltzTraP2, band interpolation and Boltzmann transport, 5 runs (6 atoms, 5 bands): from 7 s (56 irreducible k-points) to 27 s (1,928 irreducible k-points) on 4 vCPUs (Intel Xeon), summing to 59 s.", "BoltzTraP2, band interpolation and Boltzmann transport (6 atoms, 5 bands, 5,060 irreducible k-points): 2.6 min on 32 vCPUs (AMD EPYC).", "Together these used 2.3 vCPU-hours."]}}